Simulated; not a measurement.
{"formula": "CaAgAu4In2", "space_group": "R-3m", "property": "orbital make-up of the electronic states", "method": {"name": "r²SCAN, with Löwdin's projections of the states", "program": "our DFT code", "known_error": "In our tests on 61 crystals, our DFT code and VASP agreed within 0.05 eV on a centre and 1 point on a share nine times in ten, but another choice of orbitals often changes a share by 10 to 60% of itself, and typically moves a centre by 0.1 eV, or by 0.3 for an early metal's d and 0.7 for a metal's p."}, "notes": ["Our DFT code projects the states on free atoms' orbitals, made orthogonal by Löwdin's method, and our own script averages over energy, so counts and shares are approximate.", "A shell's centre is the mean energy of the middle 80% of its filled states, over all its element's atoms, and its marks are the means around their 10% and 90% points. Its count includes its share of the bonds, so a formally empty shell has one too.", "Energies are from the Fermi level, and states are counted down to −12 eV, or −17 for In 5s and In 5p. A shell may have gaps between its marks, so its centre is a mean and needn't be a level. Weight in a distant band can pull a mark far out, and the centre too.", "Densities of states are of both spins, and are converged to about 5%, except beside narrow peaks and in dips. Those at the Fermi level are averaged over about 0.1 eV, so beside a steep edge they take in its tail.", "The rest of the states lies in shells that aren't named, such as most elements' outer s, or in no orbital, as between the atoms. Most metals' empty p shells aren't projected on, so their neighbours' counts and shares take in part of that weight.", "The empty d shell of Ca is projected on for the shares, and not for the counts.", "The d shell of Ca is wide enough to take in part of the neighbours' states, so its weight at the Fermi level can be too high.", "These states are calculated without spin–orbit coupling, which would split Au 5d and In 5p."], "values": {"filled_shells": {"Ag 4d": {"electrons_per_atom": 9.9, "centre_eV": -4.67, "lower_mark_eV": -6.1, "upper_mark_eV": -3.2}, "Au 5d": {"electrons_per_atom": 9.7, "centre_eV": -4.59, "lower_mark_eV": -5.9, "upper_mark_eV": -3.4}, "In 5s": {"electrons_per_atom": 1.5, "centre_eV": -5.7, "lower_mark_eV": -8.3, "upper_mark_eV": -1.0}, "In 5p": {"electrons_per_atom": 2.5, "centre_eV": -3.4, "lower_mark_eV": -6.5, "upper_mark_eV": -0.5}}, "states_at_the_fermi_level_per_eV_per_atom": 0.37, "mean_states_per_eV_per_atom_in_ranges_from_the_fermi_level": {"−1.5 to 0 eV": 0.34, "−0.3 to 0 eV": 0.35, "0 to 0.3 eV": 0.33, "0 to 1.5 eV": 0.31}, "shares_at_the_fermi_level_percent": {"In 5p": 34, "Ca 3d": 13, "Au 5d": 11, "In 5s": 9, "Ag 4d": 2, "the rest": 31}, "states_at_the_fermi_level_per_eV_per_atom_of_its_element": {"Ca 3d": 0.37, "Ag 4d": 0.057, "Au 5d": 0.081, "In 5s": 0.13, "In 5p": 0.5}}, "structure": {"cell": {"a": 4.699, "c": 25.799}, "sites": [["Ca", "3a", 0, 0, 0], ["Ag", "3b", 0, 0, 0.5], ["Au", "6c", 0, 0, 0.128], ["Au", "6c", 0, 0, 0.3906], ["In", "6c", 0, 0, 0.2452]], "relaxed_in": "r²SCAN", "starting_structure": "a calculated one from the Alexandria database"}, "ground_state": {"method": "r²SCAN", "program": "our DFT code", "energy_above_hull_meV_per_atom": 79, "magnetic_order": "none"}, "notes_on_the_results": {"notes": ["Within 1.5 eV of the Fermi level the density of states, per eV and atom and averaged over about 0.1 eV, is highest (0.38) at +1.05 eV. Within 1.5 eV of the Fermi level it is lowest (0.28) at +0.65 eV."]}, "run_times": {"this_property": ["Our DFT code, r²SCAN single point with density of states, 2 runs (8 atoms, 9×9×9 k-mesh, 16×16×16 k-mesh for the density of states): 20 to 28 s each on 16 vCPUs (AMD EPYC).", "Of these, the runs added for the analysis of the shells (methods run: r²SCAN) used 5.3 vCPU-minutes.", "Of these, the runs added for the analysis of the Fermi level (methods run: r²SCAN) used 7.5 vCPU-minutes.", "A calculation may also rest on runs that weren't added for it."]}}